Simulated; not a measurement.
{"formula": "Zr3Ru4Zn", "space_group": "P4/mmm", "property": "Mössbauer parameters", "of": {"nucleus": "99Ru"}, "method": {"name": "r²SCAN", "program": "dft", "known_error": "In our tests its isomer shifts missed 11 measured ones by 0.06 mm/s on average, of a range of 1.9."}, "notes": ["The parameters are for atoms at rest. Velocities are for the γ ray of 89.4 keV. The coupling is eQVzz, for the excited level's tabulated quadrupole moment Q of +231 mb (Stone, IAEA, INDC(NDS)-0833, 2021). A site's number counts its element's sites in the structure's order.", "The isomer shift is against Ru metal, from the density at the nucleus by a straight line that is fitted to the measured shifts of 11 sites. Four of those are complex ions, which we calculated in salts of our own choice. We haven't compared this nucleus's calculated couplings with measured ones."], "values": {"sites": {"Ru1": {"isomer_shift_mm_per_s": -0.04, "quadrupole_coupling_mm_per_s": 0.05, "Vzz_1e21_V_per_m2": 0.65, "asymmetry": 0, "Vzz_axis": "along c"}, "Ru2": {"isomer_shift_mm_per_s": -0.33, "quadrupole_coupling_mm_per_s": -0.37, "Vzz_1e21_V_per_m2": -4.82, "asymmetry": 0, "Vzz_axis": "along c (towards a neighbouring Ru)"}}, "mean_isomer_shift_mm_per_s": -0.19}, "structure": {"cell": {"a": 3.237, "c": 12.462}, "sites": [["Zr", "1a", 0, 0, 0], ["Zr", "2g", 0, 0, 0.2661], ["Ru", "2h", 0.5, 0.5, 0.1292], ["Ru", "2h", 0.5, 0.5, 0.388], ["Zn", "1b", 0, 0, 0.5]], "relaxed_in": "r²SCAN", "starting_structure": "a calculated one from the Alexandria database"}, "ground_state": {"method": "r²SCAN", "program": "dft", "energy_above_hull_meV_per_atom": 22, "magnetic_order": "none"}, "notes_on_the_results": {"notes": ["At Ru1, a coarser mesh of k-points changes the quadrupole coupling by 0.01 mm/s.", "By Löwdin's projections, Ru1's d orbitals hold 7.44 electrons, and dxy + dx²−y² − (dxz + dyz)/2 − dz² is 0.00, with z along the axis of Vzz; Ru2's d orbitals hold 7.60 electrons, and dxy + dx²−y² − (dxz + dyz)/2 − dz² is −0.07, with z along the axis of Vzz. These counts move charge from anions to cations, so they compare only between sites with like neighbours, and to about 0.03 electron. A positive imbalance makes Vzz more positive, but uneven p orbitals, which aren't counted, often outweigh it.", "The remaining notes are on the crystal's structure and ground state.", "Another structure of this formula, one built by analogy with a form of Zr₃Ru₄In, in space group R-3m, lies 20 meV per atom below the crystal."]}, "run_times": {"this_property": ["r²SCAN single point with electric field gradients (8 atoms, 3,240 k-points): 11 s on 16 vCPUs (AMD EPYC).", "r²SCAN single point with electric field gradients (8 atoms, 1,452 k-points): 35 s on 4 vCPUs (Intel Xeon).", "r²SCAN single point (8 atoms, 676 k-points): 14 s on 4 vCPUs (AMD EPYC).", "Together these used 6.2 vCPU-minutes."]}}